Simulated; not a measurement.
{"fragment": "WBr5", "formula": "WBr5", "face": "W(110)", "about": "Part of a network of reactions for the thermal atomic layer deposition of W on itself. The slab was cut from the crystal at rev-vdW-DF2's lattice (a = 3.172 Å), and is 6.7 Å thick, with its lowest 50% of atoms held. In rev-vdW-DF2's tests of this slab with Cl, CO and an adatom, a finer k-mesh than the energies' moved an energy of adsorption by up to 0.04 eV (2.1%), a wider cell (where the site was the same) by 0.010 eV (0.5%), and more held layers by 0.02 eV (0.8%), where the percentages are of those energies' mean size.", "method": "Plane-wave PAW DFT. rev-vdW-DF2 made the structures and vibrations, from starts that learned potentials proposed, and r²SCAN+rVV10, optB88-vdW and RPBE are single points on those structures. optB88-vdW is close kin to rev-vdW-DF2, so their agreement shows little, and RPBE has no dispersion, so it binds large fragments too weakly. A star marks what is adsorbed. Each fragment is alone in its cell on a clean face, where a film that grows is crowded and rough. Energies are electronic, with no zero-point energy unless they say so. The slab is W64, with its lowest 32 atoms held, in a cell of 1.14 nm² by 25 Å, with a dipole correction. Its k-mesh is 3×3 for structures and 3×3 for energies, which are extrapolated from a Gaussian smearing of 0.2 eV. Each energy had a search for lower electronic states. rev-vdW-DF2's also tested for a magnet, and the other methods have spin only where it found one. Free molecules and solids were relaxed in rev-vdW-DF2 too, in cells and meshes of their own, and each method has one cutoff for them and the slab. Atoms count as bonded within 1.22 times the sum of their covalent radii plus 0.1 Å, and hollows of different stacking aren't told apart. Wavenumbers are with the slab held still, so by the reduced mass the stretch of a bond to one of its atoms is too low, by up to about half where that atom is much the lighter.", "search": "The learned potential PET-MAD relaxed 112 starts, which were made by bringing the free molecule down onto the face, and as that could put its centre on the slab, 72 more that were docked. It then tried 96 changes to the lowest. Another learned potential relaxed 144 more starts. DFT relaxed 4 of the proposed structures.", "known_errors": ["Against 9 binding energies of H, O and small molecules on Ru, Rh and Ir, derived from measurements, the mean absolute error was 0.33 eV (29% of the mean size) in rev-vdW-DF2, 0.49 (43%) in r²SCAN+rVV10, 0.33 (29%) in optB88-vdW and 0.29 (25%) in RPBE. In rev-vdW-DF2, all of them were too strong. RPBE's error is mostly that of NH₃ and two alkanes, which it binds too weakly or not at all. In rev-vdW-DF2, 7 differences between them of over 0.2 eV (0.61 on average) were 25% off, and 100% had the right sign. So rev-vdW-DF2 missed our pass mark (0.2 eV and 25%, with differences under 50% off and 85% right in sign). Trends between faces are barely tested. No measured case had a halogen, a precursor or a large ligand, or was on Mo or a compound.", "In all 26 whole reactions that were checked against tabulated enthalpies (of metal halides, carbonyls and RuO₄), all four methods put the way from the gaseous precursor to the film too far uphill, by a mean 1.6 to 1.9 eV a molecule (47% to 57% of the mean size). Their spread doesn't show this error, and how it's shared among the steps is unknown.", "A random 75 early fragments were searched again, about three times as hard and from another seed. In rev-vdW-DF2 that found a state over 0.1 eV lower (3% of a mean formation energy) in 6 of them, by at most 0.8 eV. The larger ones among them had had about 50 to 65 starts on PET-MAD, where later ones have 112."], "first_starts_that_became_something_else_on_PET-MAD": {"WBr2* + 3 Br*": 28, "WBr* + 4 Br*": 27, "WBr4* + Br*": 13, "WBr3* + 2 Br*": 8}, "adsorption_energy_eV": {"reaction": "WBr5(g) → WBr5*", "unpaired_electrons_in_the_gas": 1, "rev-vdW-DF2": -6.15, "r²SCAN+rVV10": -6.75, "optB88-vdW": -5.93, "RPBE": -3.9, "range": "2.85 eV, 50% of their mean size (0.82 eV without RPBE)", "signs": "agree"}, "formation_energy_eV": {"reaction": "W(solid) + 5 HBr(g) → WBr5* + 2.5 H2(g)", "rev-vdW-DF2": -7.07, "r²SCAN+rVV10": -7.74, "optB88-vdW": -7.24, "RPBE": -4.66, "range": "3.08 eV, 46% of their mean size (0.67 eV without RPBE)", "signs": "agree"}, "desorption": {"about": "Whole, by detailed balance with an ideal gas, assuming that every collision sticks with no barrier, on 15 sites a nm². It may react sooner. The adsorbate's atoms vibrate harmonically on a rigid slab, with imaginary modes and those under 50 cm⁻¹ raised to that, which understates the entropy of what is loosely bound.", "°C": [200, 300, 400], "rev-vdW-DF2_zero_point_change_on_adsorbing_eV": 0.01, "free_energy_of_adsorption_at_10_Pa_eV": {"rev-vdW-DF2": [-4.69, -4.4, -4.12], "r²SCAN+rVV10": [-5.29, -5.0, -4.72], "optB88-vdW": [-4.48, -4.19, -3.9], "RPBE": [-2.45, -2.16, -1.87]}, "log10_rate_constant_per_s": {"rev-vdW-DF2": [-46.5, -35.2, -27.4], "r²SCAN+rVV10": [-52.9, -40.5, -31.9], "optB88-vdW": [-44.2, -33.3, -25.8], "RPBE": [-22.5, -15.5, -10.6], "range": [30.4, 25.0, 21.3], "range_without_RPBE": [8.7, 7.2, 6.1]}}, "in_rev-vdW-DF2": {"bonded": "W to 4 W; Br to 3 W (×2); Br to 2 W; Br to 1 W", "bonds_to_the_slab_Å": {"W1–W(s)": [2.58, 2.62, 3.33, 3.4], "Br2–W(s)": [2.73, 2.77, 2.89], "Br4–W(s)": [2.6, 2.87], "Br5–W(s)": [2.62], "Br6–W(s)": [2.7, 2.75, 2.88]}, "own_bonds_Å": {"W1–Br2": 2.69, "W1–Br3": 2.57, "W1–Br4": 2.77, "W1–Br5": 2.59, "W1–Br6": 2.78}, "bader_charge_e": -1.43, "bader_charges_e": {"W1": 0.87, "Br2": -0.44, "Br3": -0.52, "Br4": -0.45, "Br5": -0.44, "Br6": -0.45}, "work_function_eV": {"clean": 5.02, "with_it": 5.26}, "d_band_centre_of_the_bonded_atoms_when_clean_eV": 0.0, "largest_move_of_a_slab_atom_Å": 0.12, "wavenumbers_cm-1": "26 28 45 53 69 83 88 98 103 115 118 129 145 148 158 169 180 209", "poses_and_their_eV_above_it_on_the_structures_mesh": [["W to 4 W; Br to 3 W (×2); Br to 2 W; Br to 1 W", 0.0], ["W to 4 W; Br to 3 W (×2); Br to 1 W (×2)", 0.0]], "structure_Å": "W1 0.00 0.00 2.16; Br2 1.80 -1.99 2.23; Br3 -0.41 -0.08 4.70; Br4 -1.72 -2.17 2.39; Br5 1.96 1.61 2.70; Br6 -1.72 2.18 2.22; W(s) -2.30 -1.17 0.06; W(s) 0.50 -1.23 -0.05; W(s) -0.42 1.41 -0.01; W(s) 2.32 1.41 0.12; W(s) 1.44 -3.82 0.02; W(s) 3.28 -1.24 0.02; W(s) -1.33 -3.78 0.05; W(s) -3.21 1.42 0.04; W(s) -1.36 4.02 0.02"}, "doubts": ["Some of these results are doubtful; see the notes after them."], "notes_on_the_results": {"doubts": ["In DFT 2 of its 4 starts didn't stay whole, and the lowest of those became WBr2* + 3 Br*, so this minimum may be a high and short-lived one, whose energy is no guide to how strongly the face binds it."]}, "run_times": ["a search for a fragment's poses with the learned potential PET-MAD (70 atoms): 844 s on 16 vCPUs (Intel Xeon).", "relaxations with a learned potential, and not DFT (70 atoms): 32 s on one shared H100.", "rev-vdW-DF2 relaxation of a slab, 5 runs (64 to 70 atoms): 78 to 1,273 s each on 16 vCPUs (Intel Xeon).", "rev-vdW-DF2 single point on a slab, with a search for lower electronic states, 4 runs (64 to 70 atoms): 122 to 1,064 s each on 16 vCPUs (AMD EPYC, Intel Xeon).", "r²SCAN+rVV10 single point on a slab, with a search for lower electronic states, 2 runs (64 to 70 atoms): 151 to 372 s each on 16 vCPUs (AMD EPYC, Intel Xeon).", "optB88-vdW single point on a slab, with a search for lower electronic states, 2 runs (64 to 70 atoms): 45 to 47 s each on 16 vCPUs (AMD EPYC).", "RPBE single point on a slab, with a search for lower electronic states, 2 runs (64 to 70 atoms): 29 to 46 s each on 16 vCPUs (AMD EPYC).", "rev-vdW-DF2 force constants of an adsorbate by finite differences in the DFT code (70 atoms): 616 s on 16 vCPUs (AMD EPYC)."]}